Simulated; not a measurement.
{"formula": "AgC2O2", "space_group": "P2_1/c", "property": "spin–orbit splittings at the band edges", "method": {"name": "r²SCAN with spin–orbit coupling", "program": "dft", "known_error": "In our tests on 11 semiconductors with no atom heavier than tellurium, r²SCAN's split-off energies were typically 5% under the measured ones (in Carrier and Wei, arXiv:cond-mat/0403409), while its gaps are usually too narrow, and its spin splittings have had only one test against measurement (Sakano et al., arXiv:1205.3005)."}, "notes": ["The bands, and so the gap, were made self-consistent with spin–orbit coupling, with no atom moved.", "The crystal has an inversion, which with time reversal keeps every level twofold, so no band's spins are split.", "Coordinates of k are in the reciprocal axes of the conventional cell.", "The remaining notes are on the crystal's structure and ground state.", "r²SCAN+rVV10 puts Cu's and Ag's filled d levels too high, so such a compound's gap is typically 0.8 to 1.5 eV too narrow, and can close."], "caution": "The crystal's structure or ground state is in some doubt; see the notes after the results.", "structure": {"cell": {"a": 3.283, "b": 6.534, "c": 11.193, "beta": 79.29}, "sites": [["Ag", "4e", 0.387, 0.0198, 0.3356], ["C", "4e", 0.0158, 0.5457, 0.5875], ["C", "4e", 0.1143, 0.1426, 0.0172], ["O", "4e", 0.0271, 0.6148, 0.6916], ["O", "4e", 0.2539, 0.1824, 0.53]], "relaxed_in": "r²SCAN+rVV10", "starting_structure": "a calculated one from the Materials Cloud three-dimensional crystals database, as copied in the data set Massive Atomic Diversity"}, "values": {"r²SCAN_gap_without_the_coupling_eV": 1.63, "r²SCAN_gap_with_the_coupling_eV": 1.62, "valence_top_at": "near k = (0.29, 0, 0.25)", "conduction_bottom_at": "Γ", "valence_spin_splitting_meV": 0, "valence_spin_splitting_coefficient_α_eV_Å": 0, "conduction_spin_splitting_meV": 0, "conduction_spin_splitting_coefficient_α_eV_Å": 0}, "ground_state": {"method": "r²SCAN+rVV10", "program": "dft", "energy_above_hull_meV_per_atom": 432, "magnetic_order": "none"}, "notes_on_the_results": {"notes": ["Without the coupling, neither edge is a threefold level that lies clear of the other bands, so no split-off energy is given.", "The remaining notes are on the crystal's structure and ground state.", "The crystal's relaxation moved far from the starting structure.", "The crystal's strongest bonds, judged by their lengths, formed layers before its relaxation, and now form a three-dimensional network.", "Another structure of this formula, one from the Materials Project in space group C2/c, lies 8 meV per atom below the crystal."]}, "run_times": {"this_property": ["r²SCAN single point (20 atoms, 42 k-points): 3 s on 16 vCPUs (AMD EPYC).", "r²SCAN single point (20 atoms, 180 k-points): 21 s on 4 vCPUs (Intel Xeon 6975P-C).", "r²SCAN single point with band energies, 2 runs (20 atoms, 42 k-points): 7 s (bands at 15 k-points) and 24 s (bands at 112 k-points) on 4 vCPUs.", "r²SCAN+SOC single point with band energies (20 atoms, 42 k-points, with a search for the band edges over many further k-points): 14 s on 16 vCPUs (AMD EPYC).", "Together these used 8.0 vCPU-minutes."]}}